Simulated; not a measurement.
{"formula": "Pd5Cu2Te", "space_group": "I4/mmm", "property": "orbital make-up of the electronic states", "method": {"name": "r²SCAN, with Löwdin's projections of the states", "program": "our DFT code", "known_error": "In our tests on 61 crystals, our DFT code and VASP agreed within 0.05 eV on a centre and 1 point on a share nine times in ten, but another choice of orbitals often changes a share by 10 to 60% of itself, and typically moves a centre by 0.1 eV, or by 0.3 for an early metal's d and 0.7 for a metal's p."}, "notes": ["Our DFT code projects the states on free atoms' orbitals, made orthogonal by Löwdin's method, and our own script averages over energy, so counts and shares are approximate.", "A shell's centre is the mean energy of the middle 80% of its filled states, over all its element's atoms, and its marks are the means around their 10% and 90% points. Its count includes its share of the bonds, so a formally empty shell has one too.", "Energies are from the Fermi level, and states are counted down to −12 eV, or −17 for Te 5s and Te 5p. A shell may have gaps between its marks, so its centre is a mean and needn't be a level. Weight in a distant band can pull a mark far out, and the centre too.", "Densities of states are of both spins, and are converged to about 5%, except beside narrow peaks and in dips. Those at the Fermi level are averaged over about 0.1 eV, so beside a steep edge they take in its tail.", "The rest of the states lies in shells that aren't named, such as most elements' outer s, or in no orbital, as between the atoms. Most metals' empty p shells aren't projected on, so their neighbours' counts and shares take in part of that weight.", "These states are calculated without spin–orbit coupling, which would split Te 5p."], "structure": {"cell": {"a": 5.708, "c": 7.349}, "sites": [["Pd", "2a", 0, 0, 0], ["Pd", "8f", 0.25, 0.25, 0.25], ["Cu", "4c", 0, 0.5, 0], ["Te", "2b", 0, 0, 0.5]], "relaxed_in": "r²SCAN", "starting_structure": "a calculated one from the Alexandria database"}, "values": {"filled_shells": {"Pd 4d": {"electrons_per_atom": 9.4, "centre_eV": -2.72, "lower_mark_eV": -4.7, "upper_mark_eV": -0.8}, "Cu 3d": {"electrons_per_atom": 9.8, "centre_eV": -2.09, "lower_mark_eV": -3.6, "upper_mark_eV": -0.9}, "Te 5s": {"electrons_per_atom": 1.7, "centre_eV": -12.89, "lower_mark_eV": -13.7, "upper_mark_eV": -4.6}, "Te 5p": {"electrons_per_atom": 3.9, "centre_eV": -5.62, "lower_mark_eV": -7.2, "upper_mark_eV": -1.2}}, "states_at_the_fermi_level_per_eV_per_atom": 0.34, "mean_states_per_eV_per_atom_in_ranges_from_the_fermi_level": {"−1.5 to 0 eV": 1.41, "−0.3 to 0 eV": 0.75, "0 to 0.3 eV": 0.28, "0 to 1.5 eV": 0.32}, "shares_at_the_fermi_level_percent": {"Pd 4d": 65, "Te 5p": 9, "Cu 3d": 7, "Te 5s": 3, "the rest": 15}, "states_at_the_fermi_level_per_eV_per_atom_of_its_element": {"Pd 4d": 0.36, "Cu 3d": 0.1, "Te 5s": 0.07, "Te 5p": 0.25}}, "ground_state": {"method": "r²SCAN", "program": "our DFT code", "energy_above_hull_meV_per_atom": 57, "magnetic_order": "none"}, "notes_on_the_results": {"notes": ["Within 1.5 eV of the Fermi level the density of states, per eV and atom and averaged over about 0.1 eV, is highest (2.11) at −0.80 eV. Within 1.5 eV of the Fermi level it is lowest (0.25) at +0.90 eV."]}, "run_times": {"this_property": ["Our DFT code, r²SCAN single point with density of states (8 atoms, 9×9×9 k-mesh, 16×16×16 k-mesh for the density of states): 20 s on 16 vCPUs (AMD EPYC)."]}}